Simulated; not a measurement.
{"formula": "RbKMn2Br6", "space_group": "C2/c", "property": "relaxed structure and formation energy", "method": {"name": "r²SCAN+U+rVV10 (U = 1.7 eV on Mn)", "program": "dft", "known_error": "On oxides and halides with a U in our tests, it missed measured formation enthalpies by 0.03 eV per atom and volumes by 2% on average. Its competing phases and elements may have used any of our builds. Put on one zero, their energies agreed within 0.13 meV per atom in nine of ten, but about one magnetic run in fifty ended in another state."}, "notes": ["A learned potential took the relaxation's first steps, and DFT finished it. No distortion of lower symmetry was looked for, except any that an order of spins or orbitals brings, so the crystal may be unstable against one.", "The hull is built from a list of measured and predicted phases of these elements, in the same method. Most of those were relaxed by a learned potential and then loosely by DFT, which in a few left the potential's cell as it was.", "The energies of the metals with a U, and of O₂, F₂ and Cl₂, each have a shift that is fitted to measured formation enthalpies.", "A label such as Br1 counts that element's sites, in the structure's order.", "The formation energy is relative to bcc Rb, bcc K, Mn's fitted energy and solid Br₂.", "Our list of phases has no other structure of this formula, so none was compared.", "In our tests on five chlorides and bromides, the gap in r²SCAN with a U was up to 1.5 eV too narrow.", "r²SCAN+U+rVV10 can choose the wrong magnetic order, or give one to a crystal that really has none."], "structure": {"cell": {"a": 14.902, "b": 12.434, "c": 7.825, "beta": 105.46}, "sites": [["Rb", "4e", 0, 0.1781, 0.25], ["K", "4e", 0, 0.6025, 0.25], ["Mn", "8f", 0.2146, 0.0925, 0.741], ["Br", "8f", 0.1142, 0.4036, 0.1532], ["Br", "8f", 0.136, 0.0419, -0.0091], ["Br", "8f", 0.1556, 0.2713, 0.6307]], "relaxed_in": "r²SCAN+U+rVV10 (U = 1.7 eV on Mn)", "before_relaxation": {"source": "a calculated one from the Alexandria database", "space_group": "C2/c", "cell": {"a": 14.923, "b": 13.704, "c": 7.894, "beta": 104.79}, "sites": [["Rb", "4e", 0, 0.1794, 0.25], ["K", "4e", 0, 0.5978, 0.25], ["Mn", "8f", 0.2129, 0.0891, 0.7554], ["Br", "8f", 0.1166, 0.4051, 0.1641], ["Br", "8f", 0.1417, 0.034, 0.0074], ["Br", "8f", 0.1441, 0.2471, 0.6502]]}}, "values": {"formation_energy_eV_per_atom": -1.503, "energy_above_hull_meV_per_atom": 75, "band_gap_eV": 4.19, "gap_is_direct": true, "least_direct_gap_eV": 4.19, "density_g_per_cm3": 3.39, "volume_Å3_per_atom": 34.94, "magnetic_order": "antiferromagnetic", "kind_of_order_is_decided_in_this_method": true, "net_moment_μB_per_formula_unit": 0.0, "dimensions_of_bonding": 3, "is_polar": false, "nearest_neighbours_Å": {"Mn–Br": 2.46, "K–Br": 3.14, "Rb–Br": 3.45}, "neighbours": {"Rb": "8 Br at 3.45 to 3.64 Å", "K": "6 Br (2 at 3.14, 2 at 3.16 and 2 at 3.21 Å) [KBr₆ octahedron, angles 79 to 120°]", "Mn": "4 Br (2 at 2.46, 1 at 2.60 and 1 at 2.61 Å) [MnBr₄ tetrahedron, angles 102 to 119°]", "Br1": "1 Mn at 2.46 Å, 2 K at 3.16 and 3.21 Å and 1 Rb at 3.47 Å", "Br2": "2 Mn at 2.60 and 2.61 Å (121° apart) and 2 Rb at 3.62 and 3.64 Å", "Br3": "1 Mn at 2.46 Å, 1 K at 3.14 Å and 1 Rb at 3.45 Å"}, "lowest_mixture_of_other_formulas": [{"formula": "KMnBr3", "space_group": "Pnma", "share_of_atoms": 0.5, "formation_energy_eV_per_atom": -1.572, "structure_is_from": "the Materials Project"}, {"formula": "RbMnBr3", "space_group": "Pnma", "share_of_atoms": 0.5, "formation_energy_eV_per_atom": -1.585, "structure_is_by_analogy": true}], "energy_above_that_mixture_meV_per_atom": 75}, "notes_on_the_results": {"notes": ["Through its 4 Br, Mn shares corners with 2 Mn (Mn–Br–Mn 121°). That count leaves out Rb and K.", "Occupations of the d shells' natural orbitals, out of 1 for each spin, with U = 1.7 eV on Mn: Mn, majority 1.00 × 4, 0.99 and minority 0.08, 0.07, 0.06, 0.03 × 2.", "The band gap is direct, at Γ."]}, "run_times": {"relaxation_and_ground_state": ["The learned potential PET-OMat, first guess at the structure, which DFT may not use (20 atoms): 9 s on 4 vCPUs (AMD EPYC).", "r²SCAN+U+rVV10 single point, 19 runs (spin-polarised): from 4 s (20 atoms, 12 k-points, light settings) to 46 s (40 atoms, 20 k-points, light settings) on 16 vCPUs, summing to 5.5 min.", "r²SCAN+U+rVV10 relaxation, 2 runs (20 atoms, 12 k-points, spin-polarised): 6 s (2 steps) and 25 s (8 steps) on 16 vCPUs (AMD EPYC).", "r²SCAN+U+rVV10 single point with band energies, 2 runs (20 atoms, 60 k-points, spin-polarised): 67 s (bands at 5 k-points) and 1.9 min (bands at 58 k-points) on 16 vCPUs (Intel Xeon).", "Together these used 2.4 vCPU-hours."]}}